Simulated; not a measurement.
{"formula": "Sb2S3", "space_group": "Pnma", "property": "a dopant's or impurity's charge states, levels and formation energy", "of": {"defect": "Si on S's site", "site": ["S", "4c", 0.3759, 0.25, 0.561]}, "series": ["Guests on S's site in Sb2S3 (Pnma)", "Si on S's site in different crystals"], "results": {"r²SCAN+rVV10": {"method": {"name": "r²SCAN+rVV10 supercell at one k-point, searched from several starting structures in PBEsol, corrected for its size, and set against HSE06's band edges, with the energies of the states that are stable or nearly so from a larger supercell of 120 atoms at four k-points", "program": "VASP 6.6.1 for the supercells and the alignment of the band edges, and our DFT code for the host's permittivities, gap in HSE06 and competing phases, with our own scripts for the search, the relaxations and the size correction", "known_error": "As it's run here, against 16 measured levels of s and p elements on a site (12 in Si or Ge), this method was 0.09 eV off on average, or 7% of the gap (34% at worst), where guessing mid-gap is 31% off. That passed our mark. It gave no value for 2 more. The tests of the method as it's run here weren't blind: the calculation, and our rules for which values count, were refined after results on those cases had been seen, though nothing was fitted to them. Formation energies were checked only for 8 interstitial 3d metals in Si, and were 0.43 eV (16%) from measured ones on average, and mostly too low.", "formation_energies": "They are VASP's, all lowered by 0.03 eV, which is our DFT code's difference from it on single points at a charge of +4, each with its own elements. That is because VASP's PAW files here are lighter."}, "values": {"host_band_gap_in_HSE06_eV": 1.83, "stable_charges": [4, 0, -2], "further_charges_may_be_stable": true, "transition_levels": [{"charges": "+4/0", "above_valence_band_eV": 1.18, "below_conduction_band_eV": 0.65}, {"charges": "0/-2", "above_valence_band_eV": 1.28, "below_conduction_band_eV": 0.55}], "formation_energy_with_fermi_level_at_valence_band_top_eV": {"+4": -2.11, "+3": -0.38, "+2": 0.38, "+1": 1.81, "0": 2.62, "-1": 4.24, "-2": 5.17}, "formation_energy_with_fermi_level_in_mid_gap_eV": null, "growth_for_these_energies": {"favours_the_defect": "most", "chemical_potentials_from_elements_at_0_K_eV": {"Si": -1.19, "S": -0.53}, "in_equilibrium_with": ["elemental Sb", "solid SiS₂ from the Materials Project"]}}, "bader_charges": {"method": "Bader's partition of r²SCAN+rVV10's density in our DFT code, on VASP's structures and spins, in units of e. They are usually much smaller than formal charges.", "by_the_cell's_charge": {"+4": {"guest": 2.04, "atom_that_it_replaces": -0.86, "nearest_neighbours": [{"element": "S", "count": 3, "in_the_perfect_crystal": -0.84}]}, "0": {"guest": 0.43, "atom_that_it_replaces": -0.86, "nearest_neighbours": [{"element": "Sb", "count": 2, "mean_charge": 0.81, "in_the_perfect_crystal": 1.28}, {"element": "S", "count": 1, "mean_charge": -1.06, "in_the_perfect_crystal": -0.83}]}, "−2": {"atom_that_it_replaces": -0.86, "nearest_neighbours": [{"element": "Sb", "count": 5, "mean_charge": 0.99, "in_the_perfect_crystal": 1.28}]}}}, "second_code": {"method": "Our DFT code repeated the stable states in r²SCAN+rVV10 as single points on VASP's structures and spins, with its own PAW files and its own energies of the elements. It then searched each for a lower electronic state, with the spin free and the atoms held. The structures, the band edges, any change in a larger supercell and any hydrogen-like estimate are taken from the first calculation, so those aren't checked.", "levels_above_valence_band": {"(+4/0)": {"VASP_eV": 1.18, "dft_eV": 1.19, "difference_as_percent_of_the_gap": 0.5}, "(0/−2)": {"VASP_eV": 1.28, "dft_eV": 1.28, "difference_as_percent_of_the_gap": 0.1}}, "search_by_charge": {"+4": "It found no state more than 0.05 eV lower.", "0": "It found no state more than 0.05 eV lower.", "−2": "It found no state more than 0.05 eV lower."}}}, "HSE06": {"method": {"name": "HSE06 supercell at one k-point, with the atoms relaxed from where r²SCAN+rVV10 left them after a search in PBEsol, and corrected for its size, with r²SCAN+rVV10's changes of energy in a larger supercell of 120 atoms at four k-points", "program": "Our DFT code, after the semilocal runs in VASP 6.6.1, with our own scripts for the search, the relaxations and the size correction", "known_error": "As it's run here, against 18 measured levels of s and p elements on a site (13 in Si or Ge), this method was 0.08 eV off on average, or 9% of the gap (36% at worst), and mostly too high, where guessing mid-gap is 32% off. That passed our mark. The tests of the method as it's run here weren't blind: the calculation, and our rules for which values count, were refined after results on those cases had been seen, though nothing was fitted to them."}, "values": {"host_band_gap_eV": 1.84, "stable_charges": [4, 0, -2], "further_charges_may_be_stable": true, "transition_levels": [{"charges": "+4/0", "above_valence_band_eV": 1.24, "below_conduction_band_eV": 0.6}, {"charges": "0/-2", "above_valence_band_eV": 1.29, "below_conduction_band_eV": 0.54}]}, "second_code": {"method": "For a random sample, VASP repeated this study in HSE06 with its own PAW files, from the same structures of r²SCAN's, which it relaxed. It shares the host's gap, the step from the supercell's k-point to the valence-band top, the permittivity and r²SCAN's changes in a larger supercell. It tried only the spins that r²SCAN had, and made no search for a lower state.", "levels_above_valence_band": {"(+4/0)": {"dft_eV": 1.24, "VASP_eV": 1.23, "difference_as_percent_of_the_gap": -0.2}, "(0/−2)": {"dft_eV": 1.29, "VASP_eV": 1.26, "difference_as_percent_of_the_gap": -1.9}}}}, "DD-RSH-CAM": {"method": {"name": "DD-RSH-CAM supercell at one k-point, with the atoms relaxed from where r²SCAN+rVV10 left them after a search in PBEsol, and corrected for its size, with r²SCAN+rVV10's changes of energy in a larger supercell of 120 atoms at four k-points", "program": "Our DFT code, after the semilocal runs in VASP 6.6.1, with our own scripts for the search, the relaxations and the size correction", "known_error": "As it's run here, against 16 measured levels of s and p elements on a site (13 in Si or Ge), this method was 0.10 eV off on average, or 10% of the gap (42% at worst), and mostly too high, where guessing mid-gap is 31% off. That passed our mark. It gave no value for 2 more. The tests of the method as it's run here weren't blind: the calculation, and our rules for which values count, were refined after results on those cases had been seen, though nothing was fitted to them."}, "values": {"host_band_gap_eV": 1.81, "stable_charges": [4, 0, -2], "further_charges_may_be_stable": true, "transition_levels": [{"charges": "+4/0", "above_valence_band_eV": 1.22, "below_conduction_band_eV": 0.59}, {"charges": "0/-2", "above_valence_band_eV": 1.29, "below_conduction_band_eV": 0.52}]}, "second_code": {"method": "For a random sample, VASP repeated this study in DD-RSH-CAM with its own PAW files, from the same structures of r²SCAN's, which it relaxed. It shares the host's gap, the step from the supercell's k-point to the valence-band top, the permittivity and r²SCAN's changes in a larger supercell. It tried only the spins that r²SCAN had, and made no search for a lower state.", "levels_above_valence_band": {"(+4/0)": {"dft_eV": 1.23, "VASP_eV": 1.16, "difference_as_percent_of_the_gap": -3.7}, "(0/−2)": {"dft_eV": 1.29, "VASP_eV": 1.2, "difference_as_percent_of_the_gap": -4.9}}}}}, "explaining_quantities": {"about": "These are for the first supercell, and the charges that came out stable, except those whose energy is only an estimate. Each functional relaxes from the last one's structure, and stops once it's predicted to gain under 8 meV more (16 in r²SCAN, after its first step), so distances may be a few hundredths of an Å off its own minimum, or still the last one's. One k-point can split bonds that should be equal, by as much as 6% for a soft centre in a narrow gap, and so a splitting of that size doesn't show a real distortion. A guest's move off its site may be false too. Orbitals are Kohn–Sham ones at the supercell's one k-point, which misses the band edges, and count from that functional's own valence-band top with no correction for the cell's charge, so they aren't transition levels. The nearest atoms needn't all be bonded.", "host_band_edges_on_r²SCAN+rVV10's_structure_with_the_mean_potentials_aligned": {"r²SCAN+rVV10": {"valence_band_top_eV": 0.0, "conduction_band_bottom_eV": 1.45}, "HSE06": {"conduction_band_bottom_eV": 1.6}}, "host_static_permittivity_in_r²SCAN_principal_values": [11.1, 76.5, 126.2], "r²SCAN+rVV10": {"moments_and_shares": "within VASP's atomic spheres", "nearest_atoms_of_the_replaced_atom_Å": {"Sb": [2.54, 2.55, 3.16]}, "by_charge": {"+4": {"nearest_atoms_Å": {"S": [2.14, 2.14, 2.14], "Sb": [2.62]}, "guest_off_its_site_Å": 2.36, "largest_move_of_a_host_atom_Å": 3.18, "the_cell's_moment_μB": 0, "highest_filled_orbital": {"eV": -0.01, "percent_on_the_guest": 0}, "lowest_empty_orbital": {"eV": 1.52, "percent_on_the_guest": 2}}, "0": {"nearest_atoms_Å": {"S": [2.25], "Sb": [2.6, 2.73]}, "guest_off_its_site_Å": 0.7, "largest_move_of_a_host_atom_Å": 0.7, "the_cell's_moment_μB": 0, "highest_filled_orbital": {"eV": 0.38, "percent_on_the_guest": 17}, "lowest_empty_orbital": {"eV": 1.72, "percent_on_the_guest": 0}}, "-2": {"nearest_atoms_Å": {"Sb": [2.64, 2.64, 2.69, 3.08, 3.16]}, "largest_move_of_a_host_atom_Å": 0.52, "the_cell's_moment_μB": 0, "highest_filled_orbital": {"eV": 0.38, "percent_on_the_guest": 16}, "lowest_empty_orbital": {"eV": 1.73, "percent_on_the_guest": 1}}}}, "HSE06": {"moments_and_shares": "Hirshfeld's and Voronoi's, in our DFT code", "nearest_atoms_of_the_replaced_atom_Å": {"Sb": [2.53, 2.53]}, "by_charge": {"+4": {"nearest_atoms_Å": {"S": [2.14, 2.14, 2.15], "Sb": [2.61]}, "guest_off_its_site_Å": 2.36, "largest_move_of_a_host_atom_Å": 3.19, "the_cell's_moment_μB": 0, "highest_filled_orbital": {"eV": -0.03, "percent_on_the_guest": 0}, "lowest_empty_orbital": {"eV": 1.97, "percent_on_the_guest": 2}}, "0": {"nearest_atoms_Å": {"S": [2.25], "Sb": [2.61, 2.72]}, "guest_off_its_site_Å": 0.66, "largest_move_of_a_host_atom_Å": 0.74, "the_cell's_moment_μB": 0, "highest_filled_orbital": {"eV": 0.42, "percent_on_the_guest": 23}, "lowest_empty_orbital": {"eV": 2.19, "percent_on_the_guest": 1}}, "-2": {"nearest_atoms_Å": {"Sb": [2.64, 2.64, 2.66, 3.08, 3.19]}, "largest_move_of_a_host_atom_Å": 0.6, "the_cell's_moment_μB": 0, "highest_filled_orbital": {"eV": 0.34, "percent_on_the_guest": 18}, "lowest_empty_orbital": {"eV": 2.14, "percent_on_the_guest": 2}}}}, "DD-RSH-CAM": {"moments_and_shares": "Hirshfeld's and Voronoi's, in our DFT code", "nearest_atoms_of_the_replaced_atom_Å": {"Sb": [2.53, 2.53]}, "by_charge": {"+4": {"nearest_atoms_Å": {"S": [2.14, 2.14, 2.15], "Sb": [2.61]}, "guest_off_its_site_Å": 2.36, "largest_move_of_a_host_atom_Å": 3.19, "the_cell's_moment_μB": 0, "highest_filled_orbital": {"eV": -0.05, "percent_on_the_guest": 0}, "lowest_empty_orbital": {"eV": 1.94, "percent_on_the_guest": 2}}, "0": {"nearest_atoms_Å": {"S": [2.25], "Sb": [2.62, 2.73]}, "guest_off_its_site_Å": 0.67, "largest_move_of_a_host_atom_Å": 0.74, "the_cell's_moment_μB": 0, "highest_filled_orbital": {"eV": 0.39, "percent_on_the_guest": 23}, "lowest_empty_orbital": {"eV": 2.16, "percent_on_the_guest": 1}}, "-2": {"nearest_atoms_Å": {"Sb": [2.64, 2.64, 2.67, 3.08, 3.18], "S": [3.29]}, "guest_off_its_site_Å": 0.25, "largest_move_of_a_host_atom_Å": 0.58, "the_cell's_moment_μB": 0, "highest_filled_orbital": {"eV": 0.35, "percent_on_the_guest": 20}, "lowest_empty_orbital": {"eV": 2.13, "percent_on_the_guest": 2}}}}}, "structure": {"host": {"relaxed_in": "r²SCAN+rVV10", "relaxed_by": "our DFT code", "cell": {"a": 11.467, "b": 3.841, "c": 11.223}, "sites": [["Sb", "4c", 0.029, 0.25, 0.1735], ["Sb", "4c", 0.3524, 0.25, 0.9652], ["S", "4c", 0.0497, 0.25, 0.6223], ["S", "4c", 0.2047, 0.25, 0.3092], ["S", "4c", 0.3759, 0.25, 0.561]], "starting_structure": "a calculated one from the Materials Project"}, "defect_in_r²SCAN+rVV10": {"supercell_vectors_Å": [[0.0, 0.0, -11.223], [0.0, -11.467, 0.0], [-11.522, 0.0, 0.0]], "the_16_nearest_atoms_from_the_guest_by_charge_Å": {"+4": [["S", -1.16, 0.92, 1.54], ["S", -1.29, -0.7, -1.56], ["S", 0.78, -1.77, 0.92], ["Sb", 1.85, 1.61, -0.93], ["Sb", -0.92, -1.21, 3.0], ["Sb", -3.16, 0.84, -1.04], ["S", 2.87, -0.68, -1.82], ["S", 2.73, 1.16, 1.8], ["S", 0.92, 2.07, -3.26], ["Sb", 2.8, -1.19, 2.6], ["S", 0.71, 4.14, -0.52], ["Sb", 0.85, 2.35, 3.54], ["Sb", 0.75, -3.29, -2.94], ["S", 0.76, -0.04, 4.46], ["S", -1.15, -4.43, -1.27], ["Sb", 4.8, 0.33, -0.64]], "0": [["S", 1.09, -0.54, 1.89], ["Sb", 1.77, 1.87, 0.36], ["Sb", -2.14, 1.52, 0.76], ["Sb", 1.51, -2.15, -1.47], ["S", -0.33, -3.31, 0.16], ["S", -2.3, -0.48, 2.4], ["Sb", -2.24, -2.19, -1.48], ["S", -0.32, -1.53, -3.24], ["S", 3.66, 0.4, -0.43], ["Sb", -0.25, 2.07, -3.3], ["Sb", -0.31, 0.14, 3.93], ["S", -0.3, 2.48, 3.17], ["S", -2.12, 3.07, -1.75], ["S", 1.72, 3.28, -1.86], ["S", -4.11, 0.37, -0.42], ["S", 3.53, -3.3, 0.28]], "-2": [["Sb", 1.92, 1.24, 1.32], ["Sb", -1.94, 1.23, 1.3], ["Sb", 0.02, 1.66, -2.12], ["Sb", 1.79, -2.32, -0.93], ["Sb", -1.88, -2.36, -0.96], ["S", -0.02, -1.83, -2.76], ["S", -0.02, -3.48, 0.7], ["S", -1.94, -0.73, 2.96], ["S", 1.93, -0.72, 2.98], ["S", -1.88, 3.04, -1.19], ["S", 1.94, 3.04, -1.18], ["S", 3.85, 0.13, 0.11], ["S", -3.89, 0.13, 0.1], ["S", 0.0, 2.22, 3.71], ["Sb", -0.02, -0.02, 4.7], ["Sb", -3.82, 2.0, -2.54]]}}}, "notes": {"on all the methods": ["Charges from +4 to −2 were calculated, in a supercell of 60 atoms whose images lie 11.2 Å apart. There, at one mean-value k-point, away from Γ, VASP relaxed 229 defect structures with PBEsol, and then, with r²SCAN+rVV10, the best at each charge that the defect held. A relaxation stops, often at its first step in the second functional, once it is predicted to gain under 4 meV more in the first or 8 meV in the second (16 after its first step), and that gain is counted. One that runs out of steps may have up to 50 meV left. The size correction (after Kumagai and Oba) uses a static permittivity of 11 to 126 by axis. Of the structures in PBEsol, 64 began from random distortions on the reported site, at charges of +4, +2, +1, 0, −1 and −2. Where PBEsol left other forms near the best there, the lowest few were relaxed in r²SCAN+rVV10 too. Last, 14 in PBEsol began from the best structure of a nearby charge. That stage found no clearly lower state that is counted. Since the first supercell's size can decide between close structures, one more of them, at a charge of −2, was relaxed in r²SCAN+rVV10 in a larger one too. No clearly lower state came of that. Each of three sites of S had its own search through the charges. The numbers here are for the site S3, on which the defect costs least in r²SCAN+rVV10, to within 0.05 eV, at a charge of +4.", "The levels on the other sites are only for information, and are from r²SCAN+rVV10's energies in the first supercell, counted from HSE06's valence-band top. On S2 it costs 0.27 eV more in mid-gap, and has (+6/+4) at 0.90 eV; (+4/−2) unsettled at 1.17 eV. So a lower state on another site may have been missed.", "No charge more positive than +4 was calculated, though it may reach one, so a level may be missing, and the formation energy too high.", "At a charge of +4 it has moved so far that it is really an interstitial beside a vacancy.", "Only the nearest neighbours are listed, so longer bonds may be left out.", "An element's sites are numbered in the order in which the structure lists them.", "Every value leaves out spin–orbit coupling, which in r²SCAN+rVV10 narrows the host's gap by 0.06 eV (4%).", "The host was relaxed with its symmetry kept. On a coarser k-mesh that both codes took, VASP's gap with the supercell's PAW files differs from our DFT code's in HSE06 by −0.042 eV (−2.3%), and in DD-RSH-CAM by −0.082 eV (−4.5%). The conduction-band bottom is set by our DFT code's gap, so depths below it from VASP's cells would change by as much against VASP's own.", "DD-RSH-CAM's share of exact exchange comes from the electronic permittivity in r²SCAN, and wasn't made self-consistent. Fitted to the screening in the random-phase approximation on r²SCAN's bands, its inverse range is 1.24 Å⁻¹.", "The search can still miss a lower structure. In 91 settled defects of a random sample, twelve further random starting structures at each charge that they held lowered the least energy at some Fermi level by over 0.1 eV in 11, in r²SCAN's first supercell. The median of those falls was 0.4 eV (17% of the gap), and the largest 1.9 eV. Counting unstable charges too, 27 of 424 states fell by over 0.1 eV. This record's values include no such further random structures.", "To scale any error here, 0.1 eV is 5.5% of this crystal's gap in HSE06. The tests and other runs of ours that the methods' notes cite mostly used earlier builds of the programs."], "on r²SCAN+rVV10": ["Aligned by the mean electrostatic potential, HSE06's valence-band top lies 0.23 eV below r²SCAN+rVV10's, and its conduction-band bottom 0.15 eV above r²SCAN+rVV10's, whose gap is 1.45 eV with the supercell's settings. Unless it is said below, a deep level stays put while those edges move, so its depth changes by that edge's shift.", "With r²SCAN+rVV10, VASP also relaxed the states that are stable or nearly so in a larger supercell, of 120 atoms whose images lie 16.0 Å apart, and corrected them likewise. That changed their energies by −0.06 eV at +4, −0.14 eV at +3, −0.06 eV at +2, −0.07 eV at +1, −0.06 eV at 0, +0.03 eV at −1 and +0.13 eV at −2. In that cell they and the perfect crystal were last relaxed with four k-points in place of one, which by itself changed their energies by up to 0.01 eV, except that a state with a trapped or a widely spread carrier kept one, and takes that change from a state without it. The results include those changes, while the structures and the relaxation that follows a capture are the first cell's. Any other charge takes the change of the nearest one that was repeated. Counting from the valence-band top, the first cell alone gave (+4/−2) at 1.18 eV.", "The level (+4/0) takes more than one electron at once (negative U), and there the charge +3 lies 0.55 eV higher, +2 lies 0.13 eV higher and +1 lies 0.38 eV higher. The level (0/−2) takes more than one electron at once (negative U), and there the charge −1 lies 0.34 eV higher.", "At a charge of −2, it has 5 Sb at 2.64 to 3.16 Å, where S had 2 Sb at 2.54 Å. At a charge of 0, it has 1 S at 2.25 Å and 2 Sb at 2.60 to 2.73 Å, where S had 2 Sb at 2.54 Å, and lies 0.7 Å off the site, and one S atom has moved 0.7 Å towards the defect's site. At a charge of +4, it has 3 S at 2.14 Å and 1 Sb at 2.62 Å, where S had 2 Sb at 2.54 Å (of which 1 Sb is now 3.43 Å away), and lies 2.4 Å off the site, and one S atom has moved 3.2 Å towards the defect's site.", "At a charge of +2 it or the atoms near it can rearrange, but the best such structure that was found misses being stable by 0.13 eV where it comes nearest: it has 2 S at 2.13 to 2.22 Å and 1 Sb at 2.63 Å, where S had 2 Sb at 2.54 Å (of which 1 Sb is now 2.76 Å away), and lies 2.0 Å off the site, and one Sb atom has moved 1.5 Å away from the defect's site.", "At a charge of −2 the defect can capture a hole from the valence-band top, which frees 0.93 eV. The atoms then move, by 5.2 amu^½ Å in mass-weighted distance, and give 0.37 eV to phonons, so the emission peaks at 0.56 eV. Of that relaxation, 0.08 eV is the correction for the cell's size, mostly for the ions' polarisation beyond it. The motion and its forces are only those within the cell. By the forces that set off that motion, the phonons' mean energy is 18 meV, and so the Huang–Rhys factor is 20. That makes the band 0.19 eV wide at half its height in the cold, and 0.33 eV at 300 K. The two states' parabolas cross 0.22 eV up, which is the classical barrier to capture without light. Any error in HSE06's gap passes into these energies. This capture is at the level (−1/−2), 0.93 eV above the valence-band top and 0.89 eV below the conduction-band bottom. That isn't among the levels above, since the state at a charge of −1 misses being stable by 0.34 eV where it comes nearest. In that state, with one unpaired electron and 51% of the atoms' spin on one Si and one S, it has 5 Sb at 2.65 to 3.21 Å, where S had 3 Sb at 2.54 to 3.16 Å. Stiff modes rule the phonons' mean energy, so the Huang–Rhys factor is a lower bound. In our tests of an earlier version of this method in GaN, emission peaks were 0.15 to 0.9 eV too low, or 4 to 26% of its gap.", "These numbers aren't settled, and are only for information. In mid-gap the formation energy came out at 1.54 eV.", "With the Fermi level less than 0.53 eV above the valence-band top its energy is below zero, so it would form until it had pushed the Fermi level back.", "The chemical potentials rest on energies at 0 K in r²SCAN+rVV10, by our DFT code, of the elements, the host and any competing phases, each relaxed within its symmetry and searched for lower magnetic states in small cells. Those phases were picked from lists of known and predicted crystals by earlier calculations and learned potentials' estimates, so one may have been missed. Unmeasured cells that seem to be only the host with a little of the guest weren't counted."], "on HSE06": ["Our DFT code then relaxed the perfect cell and seven of the defect's structures in HSE06, on the same lattice but without dispersion forces. The perfect cell's atoms moved by up to 0.03 Å, which gained 0.14 eV, and the defect's structures were given the same moves beforehand. The valence-band top and the gap of 1.84 eV are HSE06's by our DFT code for the crystal's own cell, whose atoms were relaxed likewise, but on a k-mesh and with its symmetry kept. That widened the gap by 0.01 eV.", "At each structure's end our DFT code searched for a lower electronic state, with the net spin free. The atoms were held in that search, so it can miss a state that is lower only once they have moved. For the states that count it found none more than 0.03 eV lower.", "With r²SCAN+rVV10, VASP also relaxed the states that are stable or nearly so in a larger supercell, of 120 atoms whose images lie 16.0 Å apart, and corrected them likewise. That changed their energies by −0.06 eV at +4, −0.14 eV at +3, −0.06 eV at +2, −0.07 eV at +1, −0.06 eV at 0, +0.03 eV at −1 and +0.13 eV at −2. In that cell they and the perfect crystal were last relaxed with four k-points in place of one, which by itself changed their energies by up to 0.01 eV, except that a state with a trapped or a widely spread carrier kept one, and takes that change from a state without it. HSE06 wasn't run in that cell, and its energies at those charges are given the same changes. Any other charge takes the change of the nearest one that was repeated.", "As the Fermi level rises through the gap, the defect's charge goes from +4 to 0, then −2. (+4/0) lies 1.24 eV above the valence-band top and 0.60 eV below the conduction-band bottom. It takes more than one electron at once (negative U), and there the charge +3 lies 0.46 eV higher, +2 lies 0.14 eV higher and +1 lies 0.47 eV higher. (0/−2) lies 1.29 eV above the valence-band top and 0.54 eV below the conduction-band bottom. It takes more than one electron at once (negative U), and there the charge −1 lies 0.45 eV higher.", "Counting from the valence-band top, the study from r²SCAN+rVV10's energies, in HSE06's gap of 1.83 eV on r²SCAN's structure, has (+4/0) at 1.18 eV; (0/−2) at 1.28 eV.", "At a charge of −2, it has 5 Sb at 2.64 to 3.19 Å, where S had 2 Sb at 2.53 Å. At a charge of 0, it has 1 S at 2.25 Å and 2 Sb at 2.61 to 2.72 Å, where S had 2 Sb at 2.53 Å, and lies 0.7 Å off the site, and one S atom has moved 0.7 Å towards the defect's site. At a charge of +4, it has 3 S at 2.14 Å and 1 Sb at 2.61 Å, where S had 2 Sb at 2.53 Å (of which 1 Sb is now 3.44 Å away), and lies 2.4 Å off the site, and one S atom has moved 3.2 Å towards the defect's site.", "At a charge of +2 it can rearrange, but the best such structure that was found misses being stable by 0.14 eV where it comes nearest: it has 2 S at 2.13 to 2.21 Å and 1 Sb at 2.63 Å, where S had 2 Sb at 2.53 Å (of which 1 Sb is now 2.75 Å away), and lies 2.0 Å off the site, and one Sb atom has moved 1.5 Å away from the defect's site.", "The defect's own relaxation in HSE06 gained 0.05 eV at +4, 0.05 eV at +3, 0.04 eV at +2, 0.04 eV at +1, 0.03 eV at 0, 0.01 eV at −1 and 0.04 eV at −2.", "The following capture's numbers are only for information, and aren't settled, since one of its two states isn't counted as stable. At a charge of −1 the defect can capture an electron from the conduction-band bottom, which frees 1.00 eV. The atoms then move, by 5.9 amu^½ Å in mass-weighted distance, and give 0.77 eV to phonons, so the emission peaks at 0.23 eV. Of that relaxation, 0.20 eV is the correction for the cell's size, mostly for the ions' polarisation beyond it. The motion and its forces are only those within the cell. By the forces that set off that motion, the phonons' mean energy is 19 meV, and so the Huang–Rhys factor is 41. That makes the band 0.28 eV wide at half its height in the cold, and 0.48 eV at 300 K. The two states' parabolas cross 0.02 eV up, which is the classical barrier to capture without light. Any error in HSE06's gap passes into these energies. This capture is at the level (−1/−2), 0.84 eV above the valence-band top and 1.00 eV below the conduction-band bottom. That isn't among the levels above, since the state at a charge of −1 misses being stable by 0.45 eV where it comes nearest. In that state, with one unpaired electron and 41% of the atoms' spin on one Si, it has 5 Sb at 2.65 to 3.23 Å, where S had 3 Sb at 2.53 to 3.20 Å."], "on DD-RSH-CAM": ["Our DFT code then relaxed the perfect cell and seven of the defect's structures in DD-RSH-CAM, on the same lattice but without dispersion forces. The perfect cell's atoms moved by up to 0.03 Å, which gained 0.10 eV, and the defect's structures were given the same moves beforehand. The valence-band top and the gap of 1.81 eV are DD-RSH-CAM's by our DFT code for the crystal's own cell, whose atoms were relaxed likewise, but on a k-mesh and with its symmetry kept. That widened the gap by 0.01 eV. DD-RSH-CAM's share of exact exchange falls from 100% at short range to 9% at long range, which is the inverse of the crystal's electronic permittivity, and is half way between at 0.4 Å.", "At each structure's end our DFT code searched for a lower electronic state, with the net spin free. The atoms were held in that search, so it can miss a state that is lower only once they have moved. For the states that count it found none more than 0.03 eV lower.", "With r²SCAN+rVV10, VASP also relaxed the states that are stable or nearly so in a larger supercell, of 120 atoms whose images lie 16.0 Å apart, and corrected them likewise. That changed their energies by −0.06 eV at +4, −0.14 eV at +3, −0.06 eV at +2, −0.07 eV at +1, −0.06 eV at 0, +0.03 eV at −1 and +0.13 eV at −2. In that cell they and the perfect crystal were last relaxed with four k-points in place of one, which by itself changed their energies by up to 0.01 eV, except that a state with a trapped or a widely spread carrier kept one, and takes that change from a state without it. DD-RSH-CAM wasn't run in that cell, and its energies at those charges are given the same changes. Any other charge takes the change of the nearest one that was repeated.", "As the Fermi level rises through the gap, the defect's charge goes from +4 to 0, then −2. (+4/0) lies 1.22 eV above the valence-band top and 0.59 eV below the conduction-band bottom. It takes more than one electron at once (negative U), and there the charge +3 lies 0.42 eV higher, +2 lies 0.14 eV higher and +1 lies 0.46 eV higher. (0/−2) lies 1.29 eV above the valence-band top and 0.52 eV below the conduction-band bottom. It takes more than one electron at once (negative U), and there the charge −1 lies 0.43 eV higher.", "Counting from the valence-band top, the study from r²SCAN+rVV10's energies, in HSE06's gap of 1.8 eV, has (+4/0) at 1.18 eV; (0/−2) at 1.28 eV. That puts (+4/0) 0.65 eV and (0/−2) 0.55 eV below HSE06's conduction-band bottom.", "At a charge of −2, it has 5 Sb at 2.64 to 3.18 Å, where S had 2 Sb at 2.53 Å. At a charge of 0, it has 1 S at 2.25 Å and 2 Sb at 2.62 to 2.73 Å, where S had 2 Sb at 2.53 Å, and lies 0.7 Å off the site, and one S atom has moved 0.7 Å towards the defect's site. At a charge of +4, it has 3 S at 2.14 Å and 1 Sb at 2.61 Å, where S had 2 Sb at 2.53 Å (of which 1 Sb is now 3.44 Å away), and lies 2.4 Å off the site, and one S atom has moved 3.2 Å towards the defect's site.", "At a charge of +2 it can rearrange, but the best such structure that was found misses being stable by 0.14 eV where it comes nearest: it has 2 S at 2.13 to 2.21 Å and 1 Sb at 2.64 Å, where S had 2 Sb at 2.53 Å (of which 1 Sb is now 2.75 Å away), and lies 2.0 Å off the site, and one Sb atom has moved 1.5 Å away from the defect's site.", "The defect's own relaxation in DD-RSH-CAM gained 0.04 eV at +4, 0.04 eV at +3, 0.03 eV at +2, 0.03 eV at +1, 0.03 eV at 0, 0.01 eV at −1 and 0.03 eV at −2.", "The following capture's numbers are only for information, and aren't settled, since one of its two states isn't counted as stable. At a charge of −1 the defect can capture an electron from the conduction-band bottom, which frees 0.95 eV. The atoms then move, by 5.7 amu^½ Å in mass-weighted distance, and give 0.71 eV to phonons, so the emission peaks at 0.24 eV. Of that relaxation, 0.20 eV is the correction for the cell's size, mostly for the ions' polarisation beyond it. The motion and its forces are only those within the cell. By the forces that set off that motion, the phonons' mean energy is 19 meV, and so the Huang–Rhys factor is 38. That makes the band 0.27 eV wide at half its height in the cold, and 0.46 eV at 300 K. The two states' parabolas cross 0.02 eV up, which is the classical barrier to capture without light. Any error in DD-RSH-CAM's gap passes into these energies. This capture is at the level (−1/−2), 0.86 eV above the valence-band top and 0.95 eV below the conduction-band bottom. That isn't among the levels above, since the state at a charge of −1 misses being stable by 0.43 eV where it comes nearest. In that state, with one unpaired electron and 40% of the atoms' spin on one Si, it has 5 Sb at 2.66 to 3.22 Å, where S had 3 Sb at 2.53 to 3.20 Å."]}, "run_times": ["HSE06 single point, with a search for lower states, in our DFT code, 2 runs (60 atoms): 132 to 190 s each on 8 vCPUs (AMD EPYC, Intel Xeon).", "HSE06 relaxation, with a search for lower states, in our DFT code (60 atoms): 11 s on one H100.", "HSE06 band edges of the host in our DFT code, 2 runs (20 atoms): 21 to 49 s each on 16 vCPUs (AMD EPYC, Intel Xeon).", "HSE06 relaxation of the host's own cell in our DFT code (20 atoms): 162 s on 8 vCPUs (Intel Xeon).", "HSE06 relaxation, with a search for lower states, in our DFT code, 7 runs (60 atoms): 398 to 1,035 s each on 8 vCPUs (AMD EPYC, Intel Xeon).", "DD-RSH-CAM single point, with a search for lower states, in our DFT code, 2 runs (60 atoms): 119 to 189 s each on 8 vCPUs (AMD EPYC).", "DD-RSH-CAM relaxation, with a search for lower states, in our DFT code, 8 runs (60 atoms): 157 to 1,171 s each on 8 vCPUs (AMD EPYC, Intel Xeon).", "DD-RSH-CAM band edges of the host in our DFT code, 2 runs (20 atoms): 25 to 55 s each on 16 vCPUs (AMD EPYC, Intel Xeon).", "DD-RSH-CAM relaxation of the host's own cell in our DFT code (20 atoms): 129 s on 8 vCPUs (AMD EPYC).", "HSE06 single point of a reference in our DFT code, 2 runs (2 to 32 atoms): 7 to 44 s each on 8 vCPUs (AMD EPYC).", "r²SCAN+rVV10 single point, with a search for lower states, in our DFT code, 4 runs (60 atoms): 31 to 120 s each on 8 vCPUs (AMD EPYC, Intel Xeon).", "r²SCAN+rVV10 single point of a reference in our DFT code, 2 runs (2 to 32 atoms): 5 to 7 s each on 8 vCPUs (AMD EPYC, Intel Xeon)."]}